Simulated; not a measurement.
{"formula": "Ce2(CN2)N2", "space_group": "P-3m1", "property": "lattice thermal conductivity", "of": {"temperature_K": 600}, "method": {"name": "the phonons' Boltzmann equation with three-phonon, four-phonon and isotope scattering, and wave-like tunnelling between branches, on forces from r²SCAN", "program": "The DFT code, phono3py 4.13 and FourPhonon 1.3, with our own scripts for the force constants", "known_error": "In our tests near 300 K, some in PBEsol, crystals that were too anharmonic for this method or had imaginary modes came out at 0.3 to 4 times the measured value."}, "notes": ["The crystal is taken as perfectly ordered, and any mixing of its elements on one kind of site, as in a solid solution, would usually lower the conductivity, and greatly if their masses differ widely.", "Wavevectors q are in the reciprocal axes of the conventional cell.", "The remaining notes are on the crystal's structure and ground state.", "The gap in r²SCAN is typically 20 to 30% too narrow, by our tests."], "caution": "Some of these results are doubtful; see the notes after them.", "values": {"conductivity_W_per_m_K": null}, "structure": {"cell": {"a": 3.84, "c": 8.283}, "sites": [["Ce", "2d", "1/3", "2/3", 0.3258], ["C", "1a", 0, 0, 0], ["N", "2c", 0, 0, 0.1482], ["N", "2d", "1/3", "2/3", 0.6024]], "relaxed_in": "r²SCAN", "starting_structure": "a calculated one, made by putting other elements into a structure from the Materials Project or the Crystallography Open Database and relaxing it with the learned potential PET-OMat"}, "ground_state": {"method": "r²SCAN", "program": "dft", "energy_above_hull_meV_per_atom": 0, "magnetic_order": "none"}, "notes_on_the_results": {"notes": ["The conductivity isn't settled, since the calculation gives its phonons a mean width of 10.0% of their frequencies, which is too wide for the method, whose limit is 8%. That width may be the method's error, since the crystal has stiff bonds, with phonons up to 2162 cm⁻¹, and where such bonds swing, as in a molecular ion, this method can overstate four-phonon scattering. Without four-phonon scattering, whose calculated rates are unsure once they are so high, the mean width would be 2.2%. The fitted force constants give no imaginary phonon.", "The solution itself came to 3.73 W/(m K), as a mean over directions. That and the figures below may be far off, and count as no values. In our tests, crystals that were too anharmonic mostly came out at 0.4 to 0.9 times their measured conductivities, but CuI at 4 times. The force constants were fitted to the forces in 114 randomly displaced supercells, with Born charges found by perturbation theory with r²SCAN.", "By direction, the solution came to 4.57 W/(m K) in the plane of a and b, and 2.06 along c.", "The heat capacity is 2.43 MJ/(m³ K). In displacements as large as classical thermal motion's, the cubic forces are 21% of the harmonic ones. The strongest bonds set that figure, which says little of a loosely held atom. Over all the modes, most of which carry little heat, the phonons' widths are on average 10.0% of their frequencies, and would be 2.2% without four-phonon scattering. Four-phonon collisions make 29% of the scattering of those that carry the heat.", "Half of the heat is carried by phonons below 88 cm⁻¹, and nine tenths below 164, in a spectrum that reaches 2162 and whose widest gap runs from 1314 to 1993. Half is carried by free paths of over 9.6 nm, in modes that hold 3.2% of the heat capacity. Half is carried by phonons that are faster than 2.9 km/s, and half by those that live longer than 3.5 ps. These medians follow whichever modes still carry the heat, so more scattering can raise them. Those figures are of the mean over directions. In the worst one, half of the heat is carried by modes that hold 0.36% of the heat capacity, and the carriers' velocities have a median component that way of 2.6 km/s, and their lifetimes a median of 5.5 ps. In the best, those are 2.1%, 2.4 km/s and 3.4 ps.", "By frequency, in steps of 50 cm⁻¹ from zero, the shares of the heat are 23, 36, 27, 6, 1, 0, 1 and 2%, with 4% above 400. By branch, counted from the lowest at each wavevector, the first 6 carry 23, 32, 24, 7, 6 and 0%, and the other 15 together 8%.", "These are the 8 modes with the largest shares of the heat on this mesh of 1,575 wavevectors, each with its number of equivalent wavevectors, its frequency, speed and lifetime, and their joint share: branch 3 at q = (1/15, 0, 0), ×6, 39 cm⁻¹, 5.8 km/s, 18 ps, 4.9%; branch 2 at q = (1/15, 0, 0), ×6, 20 cm⁻¹, 3.0 km/s, 34 ps, 2.5%; branch 3 at q = (0, 0, 1/7), ×2, 37 cm⁻¹, 6.2 km/s, 17 ps, 1.6%; branch 3 at q = (1/15, 1/15, 0), ×6, 66 cm⁻¹, 5.4 km/s, 7.7 ps, 1.4%; branch 1 at q = (1/15, 1/15, 1/7), ×12, 35 cm⁻¹, 3.6 km/s, 7.9 ps, 1.2%; branch 3 at q = (1/15, 1/15, 1/7), ×12, 69 cm⁻¹, 5.0 km/s, 3.9 ps, 1.1%; branch 3 at q = (0, 1/15, 1/7), ×6, 46 cm⁻¹, 4.8 km/s, 6.6 ps, 1.1%; branch 3 at q = (1/15, 0, 1/7), ×6, 46 cm⁻¹, 4.9 km/s, 6.3 ps, 1.1%. The modes nearest Γ also stand for the longer waves that the mesh misses, so their shares, and those of the lowest frequencies, depend on the mesh. The four-phonon rates are sampled at random, so the lifetime and share of a mode that is scattered mostly that way can be far off.", "It would be 61% higher without four-phonon scattering, the same with one isotope of each element, and 1% lower by relaxation times, which treat every collision as resisting the flow. The rise without four-phonon scattering is more than those collisions' share suggests, partly since it rests on modes with little other scattering, which are sampled coarsely. Tunnelling between modes gives 9% of it, or 0.34 W/(m K), which is left out of the shares of the heat above. Our own correction for the longest sound waves, which phono3py's mesh samples poorly, gives 6% of the conductivity. In grains of 100 nm, whose walls scatter every phonon, it is 3.21 W/(m K), or 86% as much. That includes 0.34 W/(m K) of tunnelling, which was calculated again with the walls' scattering added to the modes' widths. Of the heat in those grains, tunnelling aside, half is carried below 96 cm⁻¹ and nine tenths below 177, and the lowest three branches carry 76%. With tunnelling, the conductivity within such a grain is 3.94 W/(m K) along a, 3.94 along b and 1.77 along c. Tunnelling isn't calculated again for the mean values without four-phonon scattering and with one isotope of each element, but is held at 0.34 W/(m K).", "By the fitted force constants, the lowest optical mode at Γ is 108 cm⁻¹, moving the atoms mostly perpendicular to c, with 91% of its kinetic energy on Ce; and the lowest mode of the waves that double the cell, at A, is 21 cm⁻¹, moving the atoms mostly perpendicular to c, with 83% of its kinetic energy on Ce and 17% on N. Under 40 cm⁻¹ the fit can be off by tens of cm⁻¹, and can hide a weak instability. A mode can be low because its atoms are heavy, so these shares needn't show which atom is held most loosely.", "At 600 K its phonons are strongly damped. Heat then also shifts their frequencies, which is left out, and can change the value by a third or more. The widths and the four-phonon share may be too high, and the conductivity too low, since the crystal has stiff bonds, with phonons up to 2162 cm⁻¹, and where such bonds swing, as in a molecular ion, this method can overstate four-phonon scattering.", "A separate calculation of its harmonic spectrum, by frozen waves, found no imaginary mode at its own wavevectors."]}, "run_times": {"this_property": ["Drawing of randomly displaced supercells: 1 s on 4 vCPUs (Intel Xeon).", "r²SCAN single point, 108 runs: from 6 s (21 atoms, 18 k-points) to 15 s (35 atoms, 12 k-points) on 4 vCPUs (AMD EPYC), summing to 21 min.", "r²SCAN single point, 10 runs: from 7 s (35 atoms, 20 k-points) to 18 s (35 atoms, 36 k-points) on 16 vCPUs, summing to 2.1 min.", "r²SCAN DFPT permittivity and Born charges with their ground state (7 atoms, 243 k-points, 400-point k-mesh for the field's response in a reduced basis, 1,176-point k-mesh for the sum of the electric susceptibility): 42 s on 16 vCPUs (AMD EPYC).", "phono3py and FourPhonon, phonon Boltzmann transport with three-phonon scattering and randomly sampled four-phonon processes, after a fit of force constants to given forces (7 atoms, 1,575 three-phonon q-points): 4.3 min on 16 vCPUs (Intel Xeon).", "Together these used 3.3 vCPU-hours."]}}